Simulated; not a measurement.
{"series": "Fluorite oxides with 4 Ce on cation sites, in a cell of 32 formula units, stress-free", "what_changes": "the host", "about": "These values are gathered from the members' own records, and the series may have further members that aren't given here. A pair of members is compared in the methods that have both. The methods disagree on it if two put it in opposite orders, each by more than any stated margin, and it's otherwise too close to tell if one is within that margin. Signs are counted likewise. A percentage is null where the mean size is within the margin. Agreement between methods doesn't show that they're right.", "quantities": [{"quantity": "the monoclinic (P2₁/c) phase's energy over the polar phase's, in meV per formula unit", "methods_and_checks": ["DFT, from structures that the learned potential PET-MAD proposed. Each semilocal functional has its own relaxations, and any other method is a single point on those of r²SCAN+rVV10. The nearest checks against measurements follow, for r²SCAN+rVV10. The tetragonal phase's energy over the monoclinic's at 0 K, against the heats of that change in hot HfO2 and ZrO2: 28% too high on 2 values (mark 30%); the change is 98% off. This missed our marks. Whether the dopants with which one lab found a high remanent polarisation (Y, La, Sr, Ba, Nd, Sm and Er) favour polar over monoclinic HfO2, at 6.25%, more than those with a low one (Al, Ga, In, Mg, Co and Ni): 42 of 42 pairs go the right way. This met our marks. The order within either group wasn't tested. Which way HfO2's phases move with more Y, Sr, Ba, Mg or Ce, against experiment: 5 of 6 go the right way. This met our marks. The wrong one is Mg's."], "members": [{"member": "Hf0.5Zr0.5O2", "r²SCAN+rVV10": -10.3, "r²SCAN": -28.4, "PBEsol": -29.5, "LDA": -14.6, "HSE06": -41.8}, {"member": "HfO2", "r²SCAN+rVV10": -13.3, "r²SCAN": -31.9, "PBEsol": -32.0, "LDA": -17.9, "HSE06": -44.6}, {"member": "ZrO2", "r²SCAN+rVV10": -7.3, "r²SCAN": -25.3, "PBEsol": -27.6, "LDA": -11.8, "HSE06": -42.7}], "agreement": {"margin": 2.0, "all methods": {"on_each_member's_sign": {"agree": 3, "disagree": 0}, "on_each_pair's_order": {"agree": 1, "disagree": 0, "too_close_to_tell": 2}}, "r²SCAN against r²SCAN+rVV10": {"on_each_member's_sign": {"agree": 3, "disagree": 0}, "on_each_pair's_order": {"agree": 3, "disagree": 0}, "mean_difference": -18.2, "mean_absolute_difference_as_percent_of_the_mean_size": 177.0, "mean_absolute_difference_in_changes_between_members_as_percent_of_their_mean_size": 10.0}, "PBEsol against r²SCAN+rVV10": {"on_each_member's_sign": {"agree": 3, "disagree": 0}, "on_each_pair's_order": {"agree": 2, "disagree": 0, "too_close_to_tell": 1}, "mean_difference": -19.4, "mean_absolute_difference_as_percent_of_the_mean_size": 188.3, "mean_absolute_difference_in_changes_between_members_as_percent_of_their_mean_size": 26.7}, "LDA against r²SCAN+rVV10": {"on_each_member's_sign": {"agree": 3, "disagree": 0}, "on_each_pair's_order": {"agree": 3, "disagree": 0}, "mean_difference": -4.47, "mean_absolute_difference_as_percent_of_the_mean_size": 43.4, "mean_absolute_difference_in_changes_between_members_as_percent_of_their_mean_size": 5.0}, "HSE06 against r²SCAN+rVV10": {"on_each_member's_sign": {"agree": 3, "disagree": 0}, "on_each_pair's_order": {"agree": 1, "disagree": 0, "too_close_to_tell": 2}, "mean_difference": -32.7, "mean_absolute_difference_as_percent_of_the_mean_size": 317.8, "mean_absolute_difference_in_changes_between_members_as_percent_of_their_mean_size": 68.3}}}, {"quantity": "the tetragonal (P4₂/nmc) phase's energy over the polar phase's, in meV per formula unit", "methods_and_checks": ["DFT, from structures that the learned potential PET-MAD proposed. Each semilocal functional has its own relaxations, and any other method is a single point on those of r²SCAN+rVV10. The nearest checks against measurements follow, for r²SCAN+rVV10. The tetragonal phase's energy over the monoclinic's at 0 K, against the heats of that change in hot HfO2 and ZrO2: 28% too high on 2 values (mark 30%); the change is 98% off. This missed our marks. Whether the dopants with which one lab found a high remanent polarisation (Y, La, Sr, Ba, Nd, Sm and Er) favour polar over monoclinic HfO2, at 6.25%, more than those with a low one (Al, Ga, In, Mg, Co and Ni): 42 of 42 pairs go the right way. This met our marks. The order within either group wasn't tested. Which way HfO2's phases move with more Y, Sr, Ba, Mg or Ce, against experiment: 5 of 6 go the right way. This met our marks. The wrong one is Mg's."], "members": [{"member": "Hf0.5Zr0.5O2", "note": "Its own record lists a doubt. Of the Hf and Zr that could have eight bonds in the tetragonal cell, fewer keep them in r²SCAN (61%) than in r²SCAN+rVV10 (100%). So that cell has distorted there, and part of the difference between the functionals is one of structure.", "r²SCAN+rVV10": 30.6, "PBEsol": 25.4, "LDA": 5.3, "HSE06": 34.0}, {"member": "HfO2", "note": "Its own record lists a doubt. The cell that is listed as tetragonal is so only on average. It has distorted with the cell's own period, and only 25% of the Hf and Zr that could have eight bonds keep them. An undistorted tetragonal phase would lie higher.", "r²SCAN+rVV10": 40.4, "r²SCAN": 42.5, "PBEsol": 35.0, "LDA": 29.3, "HSE06": 45.2}, {"member": "ZrO2", "r²SCAN+rVV10": 7.2, "r²SCAN": 13.2, "PBEsol": 4.1, "LDA": -16.1, "HSE06": 14.8}]}, {"quantity": "the polar phase's gap, in eV", "methods_and_checks": ["DFT, from structures that the learned potential PET-MAD proposed. Each semilocal functional has its own relaxations, and any other method is a single point on those of r²SCAN+rVV10. The gap counts a defect's level. The nearest checks against measurements follow. The HSE06 gap, against a film of Hf0.5Zr0.5O2: 6% too high on 1 value (mark 10%). This met our marks."], "members": [{"member": "Hf0.5Zr0.5O2", "r²SCAN+rVV10": 2.3, "r²SCAN": 2.26, "PBEsol": 2.02, "LDA": 2.08, "HSE06": 3.87}, {"member": "HfO2", "r²SCAN+rVV10": 2.3, "r²SCAN": 2.26, "PBEsol": 2.02, "LDA": 2.08, "HSE06": 3.89}, {"member": "ZrO2", "r²SCAN+rVV10": 2.3, "r²SCAN": 2.27, "PBEsol": 2.03, "LDA": 2.08, "HSE06": 3.87}], "agreement": {"margin": 0.03, "all methods": {"on_each_member's_sign": {"agree": 3, "disagree": 0}, "on_each_pair's_order": {"agree": 0, "disagree": 0, "too_close_to_tell": 3}}, "r²SCAN against r²SCAN+rVV10": {"on_each_member's_sign": {"agree": 3, "disagree": 0}, "on_each_pair's_order": {"agree": 0, "disagree": 0, "too_close_to_tell": 3}, "mean_difference": -0.0367, "mean_absolute_difference_as_percent_of_the_mean_size": 1.6, "mean_absolute_difference_in_changes_between_members_as_percent_of_their_mean_size": null}, "PBEsol against r²SCAN+rVV10": {"on_each_member's_sign": {"agree": 3, "disagree": 0}, "on_each_pair's_order": {"agree": 0, "disagree": 0, "too_close_to_tell": 3}, "mean_difference": -0.277, "mean_absolute_difference_as_percent_of_the_mean_size": 12.0, "mean_absolute_difference_in_changes_between_members_as_percent_of_their_mean_size": null}, "LDA against r²SCAN+rVV10": {"on_each_member's_sign": {"agree": 3, "disagree": 0}, "on_each_pair's_order": {"agree": 0, "disagree": 0, "too_close_to_tell": 3}, "mean_difference": -0.22, "mean_absolute_difference_as_percent_of_the_mean_size": 9.6, "mean_absolute_difference_in_changes_between_members_as_percent_of_their_mean_size": null}, "HSE06 against r²SCAN+rVV10": {"on_each_member's_sign": {"agree": 3, "disagree": 0}, "on_each_pair's_order": {"agree": 0, "disagree": 0, "too_close_to_tell": 3}, "mean_difference": 1.58, "mean_absolute_difference_as_percent_of_the_mean_size": 68.6, "mean_absolute_difference_in_changes_between_members_as_percent_of_their_mean_size": null}}}, {"quantity": "the barrier to uniform reversal by the tetragonal structure, in meV per formula unit", "methods_and_checks": ["DFT, from structures that the learned potential PET-MAD proposed. Each semilocal functional has its own relaxations, and any other method is a single point on those of r²SCAN+rVV10. A barrier is its top over the starting state, so it leaves out the larger climb from any lower structure on the way. Barriers have no measured values. The nearest checks against measurements follow, for r²SCAN+rVV10. The steepest slope of a uniform reversal's energy against its polarisation, on the route where it's least, against the coercive fields along c of (111) HfO2 films with Ce, Y or Zr: 7.7 times as large on 5 values (mark 50%). This missed our marks. Films switch by nuclei and moving walls."], "members": [{"member": "Hf0.5Zr0.5O2", "note": "Its own record lists a doubt. In LDA the band by the tetragonal structure settled on another way than in r²SCAN+rVV10, so its top (50.4 meV per formula unit) isn't counted as this route's barrier.", "r²SCAN+rVV10": 40.6, "r²SCAN": 46.8, "PBEsol": 36.4, "HSE06": 39.5}, {"member": "HfO2", "r²SCAN+rVV10": 60.5, "r²SCAN": 61.3, "PBEsol": 53.4, "LDA": 49.0, "HSE06": 56.5}, {"member": "ZrO2", "r²SCAN+rVV10": 24.3, "r²SCAN": 24.5, "PBEsol": 22.3, "LDA": 18.5, "HSE06": 24.3}], "agreement": {"margin": 2.0, "all methods": {"on_each_member's_sign": {"agree": 3, "disagree": 0}, "on_each_pair's_order": {"agree": 3, "disagree": 0}}, "r²SCAN against r²SCAN+rVV10": {"on_each_member's_sign": {"agree": 3, "disagree": 0}, "on_each_pair's_order": {"agree": 3, "disagree": 0}, "mean_difference": 2.4, "mean_absolute_difference_as_percent_of_the_mean_size": 5.7, "mean_absolute_difference_in_changes_between_members_as_percent_of_their_mean_size": 16.6}, "PBEsol against r²SCAN+rVV10": {"on_each_member's_sign": {"agree": 3, "disagree": 0}, "on_each_pair's_order": {"agree": 3, "disagree": 0}, "mean_difference": -4.43, "mean_absolute_difference_as_percent_of_the_mean_size": 10.6, "mean_absolute_difference_in_changes_between_members_as_percent_of_their_mean_size": 14.1}, "HSE06 against r²SCAN+rVV10": {"on_each_member's_sign": {"agree": 3, "disagree": 0}, "on_each_pair's_order": {"agree": 3, "disagree": 0}, "mean_difference": -1.7, "mean_absolute_difference_as_percent_of_the_mean_size": 4.1, "mean_absolute_difference_in_changes_between_members_as_percent_of_their_mean_size": 11.0}, "LDA against r²SCAN+rVV10": {"on_each_member's_sign": {"agree": 2, "disagree": 0}, "on_each_pair's_order": {"agree": 1, "disagree": 0}, "mean_difference": -8.65, "mean_absolute_difference_as_percent_of_the_mean_size": 20.4, "mean_absolute_difference_in_changes_between_members_as_percent_of_their_mean_size": 15.7}}}, {"quantity": "the barrier to uniform reversal across the cation planes, in meV per formula unit", "methods_and_checks": ["DFT, from structures that the learned potential PET-MAD proposed. Each semilocal functional has its own relaxations, and any other method is a single point on those of r²SCAN+rVV10. A barrier is its top over the starting state, so it leaves out the larger climb from any lower structure on the way. Barriers have no measured values. The nearest checks against measurements follow, for r²SCAN+rVV10. The steepest slope of a uniform reversal's energy against its polarisation, on the route where it's least, against the coercive fields along c of (111) HfO2 films with Ce, Y or Zr: 7.7 times as large on 5 values (mark 50%). This missed our marks. Films switch by nuclei and moving walls."], "members": [{"member": "Hf0.5Zr0.5O2", "r²SCAN+rVV10": 144.7, "r²SCAN": 157.0, "PBEsol": 148.8, "LDA": 146.7, "HSE06": 176.1}, {"member": "HfO2", "r²SCAN+rVV10": 161.8, "r²SCAN": 174.4, "PBEsol": 163.8, "LDA": 161.7, "HSE06": 191.3}, {"member": "ZrO2", "r²SCAN+rVV10": 129.2, "r²SCAN": 141.9, "PBEsol": 135.1, "LDA": 133.5, "HSE06": 162.0}], "agreement": {"margin": 2.0, "all methods": {"on_each_member's_sign": {"agree": 3, "disagree": 0}, "on_each_pair's_order": {"agree": 3, "disagree": 0}}, "r²SCAN against r²SCAN+rVV10": {"on_each_member's_sign": {"agree": 3, "disagree": 0}, "on_each_pair's_order": {"agree": 3, "disagree": 0}, "mean_difference": 12.5, "mean_absolute_difference_as_percent_of_the_mean_size": 8.6, "mean_absolute_difference_in_changes_between_members_as_percent_of_their_mean_size": 1.2}, "PBEsol against r²SCAN+rVV10": {"on_each_member's_sign": {"agree": 3, "disagree": 0}, "on_each_pair's_order": {"agree": 3, "disagree": 0}, "mean_difference": 4.0, "mean_absolute_difference_as_percent_of_the_mean_size": 2.8, "mean_absolute_difference_in_changes_between_members_as_percent_of_their_mean_size": 12.0}, "LDA against r²SCAN+rVV10": {"on_each_member's_sign": {"agree": 3, "disagree": 0}, "on_each_pair's_order": {"agree": 3, "disagree": 0}, "mean_difference": 2.07, "mean_absolute_difference_as_percent_of_the_mean_size": 1.5, "mean_absolute_difference_in_changes_between_members_as_percent_of_their_mean_size": 13.5}, "HSE06 against r²SCAN+rVV10": {"on_each_member's_sign": {"agree": 3, "disagree": 0}, "on_each_pair's_order": {"agree": 3, "disagree": 0}, "mean_difference": 31.2, "mean_absolute_difference_as_percent_of_the_mean_size": 21.5, "mean_absolute_difference_in_changes_between_members_as_percent_of_their_mean_size": 10.1}}}, {"quantity": "the barrier on the lowest free path found, in meV per formula unit", "methods_and_checks": ["DFT, from structures that the learned potential PET-MAD proposed. Each semilocal functional has its own relaxations, and any other method is a single point on those of r²SCAN+rVV10. A barrier is its top over the starting state, so it leaves out the larger climb from any lower structure on the way. On a free path the rows of atoms needn't reverse in step, so its barrier depends on the cell's size. The main method is r²SCAN+rVV10. The other methods have only the saddle that is highest in the main one. Barriers have no measured values. The nearest checks against measurements follow, for r²SCAN+rVV10. The steepest slope of a uniform reversal's energy against its polarisation, on the route where it's least, against the coercive fields along c of (111) HfO2 films with Ce, Y or Zr: 7.7 times as large on 5 values (mark 50%). This missed our marks. Films switch by nuclei and moving walls."], "members": [{"member": "Hf0.5Zr0.5O2", "note": "Its own record lists a doubt. The free path's top lies at 1.73 eV a cell in PET-MAD and 1.21 in r²SCAN+rVV10, where an atom has moved 0.55 Å from the path. So the search is a poor guide here, and it wasn't tested that this saddle still joins the two states.", "r²SCAN": 38.8, "PBEsol": 33.8, "LDA": 28.0, "HSE06": 37.6}, {"member": "HfO2", "note": "Its rows are in step at its top. Its own record lists a doubt. In r²SCAN no saddle was found near the free path's top, so it has no value there.", "r²SCAN+rVV10": 57.8, "PBEsol": 50.9, "LDA": 45.9}, {"member": "ZrO2", "r²SCAN+rVV10": 22.0, "r²SCAN": 22.5, "PBEsol": 19.9, "LDA": 14.7, "HSE06": 22.3}]}, {"quantity": "the polarisation that reverses by the tetragonal structure, in μC/cm²", "methods_and_checks": ["DFT, from structures that the learned potential PET-MAD proposed. Each semilocal functional has its own relaxations, and any other method is a single point on those of r²SCAN+rVV10. The nearest checks against measurements follow, for r²SCAN+rVV10. The polarisation by the tetragonal route, against spontaneous ones inferred from Y-doped HfO2 films: 12% off on 3 values (mark 20%). This met our marks. That polarisation, against √3 times the remanent one of (111) HfO2 films with Ce, Y or Zr: 2.1 times as large on 5 values (mark 20%); the changes are 46% off; 2 of 2 go the right way. This missed our marks. A remanent value counts only the part of a film that is polar and switches."], "members": [{"member": "Hf0.5Zr0.5O2", "r²SCAN+rVV10": 48.5, "r²SCAN": 46.4, "PBEsol": 48.5, "LDA": 50.1}, {"member": "HfO2", "r²SCAN+rVV10": 48.9, "r²SCAN": 46.9, "PBEsol": 48.8, "LDA": 50.7}, {"member": "ZrO2", "r²SCAN+rVV10": 47.7, "r²SCAN": 45.7, "PBEsol": 48.0, "LDA": 49.3}], "agreement": {"margin": 0.3, "all methods": {"on_each_member's_sign": {"agree": 3, "disagree": 0}, "on_each_pair's_order": {"agree": 2, "disagree": 0, "too_close_to_tell": 1}}, "r²SCAN against r²SCAN+rVV10": {"on_each_member's_sign": {"agree": 3, "disagree": 0}, "on_each_pair's_order": {"agree": 3, "disagree": 0}, "mean_difference": -2.03, "mean_absolute_difference_as_percent_of_the_mean_size": 4.2, "mean_absolute_difference_in_changes_between_members_as_percent_of_their_mean_size": 8.3}, "PBEsol against r²SCAN+rVV10": {"on_each_member's_sign": {"agree": 3, "disagree": 0}, "on_each_pair's_order": {"agree": 2, "disagree": 0, "too_close_to_tell": 1}, "mean_difference": 0.0667, "mean_absolute_difference_as_percent_of_the_mean_size": 0.3}, "LDA against r²SCAN+rVV10": {"on_each_member's_sign": {"agree": 3, "disagree": 0}, "on_each_pair's_order": {"agree": 3, "disagree": 0}, "mean_difference": 1.67, "mean_absolute_difference_as_percent_of_the_mean_size": 3.4, "mean_absolute_difference_in_changes_between_members_as_percent_of_their_mean_size": 16.7}}}, {"quantity": "the polarisation that reverses across the cation planes, in μC/cm²", "methods_and_checks": ["DFT, from structures that the learned potential PET-MAD proposed. Each semilocal functional has its own relaxations, and any other method is a single point on those of r²SCAN+rVV10. The nearest checks against measurements follow, for r²SCAN+rVV10. The polarisation by the tetragonal route, against spontaneous ones inferred from Y-doped HfO2 films: 12% off on 3 values (mark 20%). This met our marks. That polarisation, against √3 times the remanent one of (111) HfO2 films with Ce, Y or Zr: 2.1 times as large on 5 values (mark 20%); the changes are 46% off; 2 of 2 go the right way. This missed our marks. A remanent value counts only the part of a film that is polar and switches."], "members": [{"member": "Hf0.5Zr0.5O2", "r²SCAN+rVV10": 70.7, "r²SCAN": 72.1, "PBEsol": 71.1, "LDA": 71.4}, {"member": "HfO2", "r²SCAN+rVV10": 71.2, "r²SCAN": 72.5, "PBEsol": 71.4, "LDA": 71.6}, {"member": "ZrO2", "r²SCAN+rVV10": 70.7, "r²SCAN": 72.1, "PBEsol": 71.0, "LDA": 71.6}], "agreement": {"margin": 0.3, "all methods": {"on_each_member's_sign": {"agree": 3, "disagree": 0}, "on_each_pair's_order": {"agree": 0, "disagree": 0, "too_close_to_tell": 3}}, "r²SCAN against r²SCAN+rVV10": {"on_each_member's_sign": {"agree": 3, "disagree": 0}, "on_each_pair's_order": {"agree": 2, "disagree": 0, "too_close_to_tell": 1}, "mean_difference": 1.37, "mean_absolute_difference_as_percent_of_the_mean_size": 1.9, "mean_absolute_difference_in_changes_between_members_as_percent_of_their_mean_size": 20.0}, "PBEsol against r²SCAN+rVV10": {"on_each_member's_sign": {"agree": 3, "disagree": 0}, "on_each_pair's_order": {"agree": 1, "disagree": 0, "too_close_to_tell": 2}, "mean_difference": 0.3, "mean_absolute_difference_as_percent_of_the_mean_size": 0.4, "mean_absolute_difference_in_changes_between_members_as_percent_of_their_mean_size": 40.0}, "LDA against r²SCAN+rVV10": {"on_each_member's_sign": {"agree": 3, "disagree": 0}, "on_each_pair's_order": {"agree": 0, "disagree": 0, "too_close_to_tell": 3}, "mean_difference": 0.667, "mean_absolute_difference_as_percent_of_the_mean_size": 0.9, "mean_absolute_difference_in_changes_between_members_as_percent_of_their_mean_size": 100.0}}}]}